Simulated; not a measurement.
{"formula": "PtSbS", "space_group": "Pca2_1", "property": "Bader charges", "method": {"name": "r²SCAN, with Bader's analysis of the density", "program": "our DFT code", "known_error": "In our tests on over 100 crystals, our DFT code's and VASP's mean charges of an element differed by 0.01 e in the median, and by about 0.3 e at most, in perchlorates, where our DFT code's match a calculation with all the electrons."}, "notes": ["A Bader charge is not an oxidation state: in a salt it's usually smaller, and in an alloy it also counts how the atoms share the space.", "Our own script averages the atoms' charges, and gives any maximum of the density on a bond between two like atoms of a non-metal or metalloid to those atoms.", "Electrons between the atoms, as in an electride, count as an atom's unless the density has a maximum there.", "The values leave out spin–orbit coupling."], "caution": "The crystal's structure or ground state is in some doubt; see the notes after the results.", "structure": {"cell": {"a": 6.131, "b": 6.088, "c": 6.715}, "sites": [["Pt", "4a", -0.0093, 0.2431, 0], ["Sb", "4a", 0.1093, 0.6332, 0.1297], ["S", "4a", 0.1363, 0.1258, 0.4336]], "relaxed_in": "r²SCAN", "starting_structure": "a calculated one from the Alexandria database"}, "values": {"mean_charges_e": {"Pt": -0.34, "Sb": 0.92, "S": -0.58}, "mean_basin_volumes_Å3": {"Pt": 21.3, "Sb": 20.6, "S": 20.7}}, "ground_state": {"method": "r²SCAN", "program": "our DFT code", "energy_above_hull_meV_per_atom": 37, "magnetic_order": "none"}, "notes_on_the_results": {"notes": ["The remaining notes are on the crystal's structure and ground state.", "Another structure of this formula, one from the Materials Project in space group P2_13, lies 8 meV per atom below the crystal."]}, "run_times": {"this_property": ["Our DFT code, r²SCAN single point with Bader charges (12 atoms, 320 k-points): 94 s on 4 vCPUs (Intel Xeon)."]}}